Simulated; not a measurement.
{"formula": "PbAtF", "space_group": "P4/nmm", "property": "relaxed structure and formation energy", "method": {"name": "r²SCAN+rVV10", "program": "dft", "known_error": "On layered crystals in our tests, it missed measured formation enthalpies by 0.08 eV per atom and volumes by 1.9% on average; but in 131 F-rich crystals, r²SCAN+rVV10, mostly without a U, made every volume smaller than the measured one, by 6% on average."}, "notes": ["A learned potential took the relaxation's first steps, and DFT finished it. No distortion of lower symmetry was looked for, except any that an order of spins or orbitals brings, so the crystal may be unstable against one.", "The values with spin–orbit coupling rest on a further run, with no atom moved. All the others leave it out. In our tests on four compounds of Pb, formation energies lay 0.12 eV per atom below measured enthalpies on average without the coupling, and 0.03 below with it.", "The hull is built from a list of measured and predicted phases of these elements, in the same method. Most of those were relaxed by a learned potential and then loosely by DFT, which in a few left the potential's cell as it was.", "Our list of phases has no other structure of this formula, so none was compared.", "Nearly all the compounds of At from which the hull is built are copies of like elements' compounds, so a missing competing phase is likelier than usual.", "Spin–orbit coupling, left out unless a result names it, is strong in At. In our r²SCAN tests it raised four astatides' formation energies by 0.2 eV per At atom, lowered KAtF₄'s by as much, and narrowed the astatides' gaps by up to 0.9 eV.", "Astatine has no stable isotope, so this crystal is radioactive.", "Its two gaps alone don't show whether spin–orbit coupling has inverted the bands.", "Without spin–orbit coupling, the gap in r²SCAN+rVV10 of a compound of Pb, Bi or Po can be far wider than the real one, as it is in PbTe and Bi₂Te₃.", "With spin–orbit coupling a gap in r²SCAN+rVV10 is usually too narrow, unless the bands are inverted, so it needn't be nearer the real one than the gap without."], "structure": {"origin_choice": 2, "cell": {"a": 4.235, "c": 9.306}, "sites": [["Pb", "2c", 0.25, 0.25, 0.1527], ["At", "2c", 0.25, 0.25, 0.6668], ["F", "2a", 0.75, 0.25, 0]], "relaxed_in": "r²SCAN+rVV10", "before_relaxation": {"source": "a guess, made by putting other elements into another crystal's structure, with its cell estimated from like compounds, by learned potentials and a fit to DFT's volumes", "space_group": "P4/nmm", "origin_choice": 2, "cell": {"a": 4.285, "c": 9.525}, "sites": [["Pb", "2c", 0.25, 0.25, 0.151], ["At", "2c", 0.25, 0.25, 0.6618], ["F", "2a", 0.75, 0.25, 0]]}}, "values": {"formation_energy_eV_per_atom": -1.58, "energy_above_hull_meV_per_atom": 1, "band_gap_eV": 1.82, "gap_is_direct": true, "least_direct_gap_eV": 1.82, "density_g_per_cm3": 8.68, "volume_Å3_per_atom": 27.82, "magnetic_order": "none", "formation_energy_with_spin_orbit_eV_per_atom": -1.433, "band_gap_with_spin_orbit_eV": 0.96, "least_direct_gap_with_spin_orbit_eV": 0.96, "dimensions_of_bonding": 2, "is_polar": false, "nearest_neighbours_Å": {"Pb–F": 2.55, "Pb–At": 3.43}, "neighbours": {"Pb": "4 F at 2.55 Å and 4 At at 3.43 Å [PbF₄At₄ square antiprism]", "At": "4 Pb at 3.43 Å", "F": "4 Pb at 2.55 Å"}, "lowest_mixture_of_other_formulas": [{"formula": "Pb4AtF7", "space_group": "Cmcm", "share_of_atoms": 0.571, "formation_energy_eV_per_atom": -2.34, "structure_is_by_analogy": true}, {"formula": "PbAt2", "space_group": "R-3m", "share_of_atoms": 0.429, "formation_energy_eV_per_atom": -0.57, "structure_is_by_analogy": true}], "energy_above_that_mixture_meV_per_atom": 1}, "notes_on_the_results": {"notes": ["Through its 4 F, Pb shares edges with 4 Pb, and corners with 4 Pb (Pb–F–Pb 112°). That count leaves out At.", "The strongest bonds, judged by their lengths, form layers, and the shortest contact between those is At–At at 4.31 Å.", "The formation energy is relative to fcc Pb, solid At₂ (a calculated form, as the solid has never been made) and F₂ molecules.", "The relaxed crystal is itself among the listed phases, one built by analogy with a form of PbIF.", "No moments survive from a start with parallel spins.", "The band gap is direct, at Z."]}, "run_times": {"relaxation_and_ground_state": ["The learned potential PET-MAD, first guess at the structure, which DFT may not use (6 atoms): 21 s on 4 vCPUs (Intel Xeon).", "r²SCAN+rVV10 single point, 2 runs (6 atoms): 11 s (75 k-points) and 30 s (64 k-points, spin-polarised) on 4 vCPUs (Intel Xeon).", "r²SCAN+rVV10 relaxation, 2 runs (6 atoms): 74 s (64 k-points, 17 steps) and 2.0 min (256 k-points, 5 steps) on 4 vCPUs.", "r²SCAN+rVV10 single point with band energies, 3 runs (6 atoms, 64 k-points): from 15 s (bands at 6 k-points) to 25 s (bands at 58 k-points) on 4 vCPUs (Intel Xeon), summing to 56 s.", "r²SCAN+rVV10+SOC single point with band energies (6 atoms, 75 k-points, bands at 12 k-points): 86 s on 4 vCPUs (Intel Xeon).", "r²SCAN+rVV10+SOC single point with band energies (6 atoms, 75 k-points, with a search for the band edges over many further k-points): 40 s on 16 vCPUs (AMD EPYC).", "Together these used 37 vCPU-minutes."]}}